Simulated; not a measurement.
{"formula": "AuSn", "space_group": "P6_3/mmc", "property": "electron–phonon coupling and superconductivity", "method": {"name": "Harmonic phonons and their coupling to the electrons by linear response in PBEsol, with spin–orbit coupling, and then the isotropic Eliashberg equations, with an assumed μ* of 0.13, the conventional value (arXiv:cond-mat/9604124), which we take at the phonons' root mean square energy", "program": "dft", "known_error": "In our tests on 11 heavy superconductors it gave 0.4 to 3.4 times the measured transition temperatures, and typically 0.8 times."}, "notes": ["The mesh of phonons stands for a supercell 11 Å wide. The electrons' smearing of 0.4 eV, with which the phonons were calculated, can hide a weak charge-density wave.", "Our own script gets the gap at 0 K, which is Δ and not 2Δ, from the isotropic transition by Mitrović's fit, the coherence length from that gap, and the penetration depth from λ and the plasma energy, as means over directions for a crystal without defects.", "It's in PBEsol since the DFT code's linear response in r²SCAN doesn't take spin–orbit coupling."], "caution": "Some of these results are doubtful; see the notes after them.", "structure": {"cell": {"a": 4.355, "c": 5.602}, "sites": [["Au", "2a", 0, 0, 0], ["Sn", "2c", "1/3", "2/3", 0.25]], "relaxed_in": "r²SCAN", "starting_structure": "a measured one from the Crystallography Open Database"}, "values": {"electron_phonon_coupling_lambda": 0.49, "lambda_by_the_element_that_moves": {"Au": 0.29, "Sn": 0.2}, "three_lowest_branches_share_of_lambda_percent": 54, "most_strongly_coupled_share_of_the_zone_that_gives_half_of_lambda_percent": 42, "superconducting_temperature_K": 0.48, "superconducting_temperature_at_other_mu_star_K": {"0.10": 0.83, "0.16": 0.24}, "superconducting_temperature_anisotropic_K": 0.55, "superconducting_temperature_by_mcmillans_formula_K": 0.56, "superconducting_temperature_by_allen_and_dynes_formula_K": 0.57, "superconducting_gap_meV": 0.073, "london_penetration_depth_nm": 34, "coherence_length_nm": 2200, "sommerfeld_coefficient_with_phonon_enhancement_mJ_per_K2_per_mol_of_formula_units": 2.4, "states_of_both_spins_at_fermi_level_per_eV_per_atom": 0.34, "plasma_energy_eV": 7.0, "root_mean_square_fermi_speed_1e6_m_per_s": 1.12, "coupling_weighted_logarithmic_mean_phonon_energy_meV": 6.9, "coupling_weighted_root_mean_square_phonon_energy_meV": 9.1, "lambda_times_mean_square_phonon_energy_meV2": 41, "phonon_energy_below_which_half_of_lambda_lies_meV": 5.9, "highest_phonon_energy_meV": 22}, "measured": ["Measured: superconducting temperature 1.25 K (B8_1)."], "ground_state": {"method": "r²SCAN", "program": "dft", "energy_above_hull_meV_per_atom": 0, "magnetic_order": "none"}, "notes_on_the_results": {"notes": ["The values aren't for the structure given, but for the one to which it relaxes again in PBEsol without spin–orbit coupling, where its volume is 1.9% smaller.", "The anisotropic transition temperature is from equations that let the gap vary over the Fermi surface, and follow the density of states away from the Fermi level. At a quarter of that temperature, the middle 90% of the states at the Fermi level have gaps of 0.051 to 0.104 meV, a spread of 67% of their mean. With a transition under 1 K, that spread is unsure, and isn't among the values.", "With an eighth of the points on the mesh for the Fermi surface, λ comes out 2% higher, and the transition within 0.1 K. The full mesh's density of states is within 3% of the converged one. The phonons' own mesh wasn't refined. The phonons were calculated directly at only some of the wavevectors that would double the primitive cell, so an instability there could be missed. They are only interpolated at q = (0.5, 0, 0) and q = (0.5, 0, 0.5) in the reciprocal axes of the cell that is given."]}, "run_times": {"this_property": ["PBEsol single point (4 atoms, 108 k-points): 1 s on 4 vCPUs (AMD EPYC).", "PBEsol relaxation, 2 runs (4 atoms, 5 steps): 12 s (567 k-points) and 37 s (2,700 k-points) on 4 vCPUs (Intel Xeon).", "PBEsol+SOC DFPT electron–phonon coupling with its ground state, Boltzmann resistivity and Eliashberg equations (4 atoms, 486 k-points, 18-point q-mesh, 9,216-point fine k- and q-mesh): 14 min on 60 vCPUs (AMD EPYC).", "Together these used 14 vCPU-hours."]}}